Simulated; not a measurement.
{"formula": "Ba2PdAu3Sb4", "space_group": "P-4m2", "property": "relaxed structure and formation energy", "method": {"name": "r²SCAN+rVV10", "program": "dft"}, "notes": ["A learned potential took the relaxation's first steps, and DFT finished it. No distortion of lower symmetry was looked for, except any that an order of spins or orbitals brings, so the crystal may be unstable against one.", "The values with spin–orbit coupling rest on a further run, with no atom moved. All the others leave it out.", "The hull is built from a list of measured and predicted phases of these elements, in the same method. Most of those were relaxed by a learned potential and then loosely by DFT, which in a few left the potential's cell as it was.", "In our tests the cohesive energies of 22 transition metals missed by 0.4 eV per atom on average, and a compound carries its elements' errors in proportion.", "The states at the Fermi level are averaged over about 0.1 eV.", "A label such as Au1 counts that element's sites, in the structure's order.", "The formation energy is relative to bcc Ba, fcc Pd (ferromagnetic in r²SCAN+rVV10, unlike the real metal; the moments lower that metal by about 10 meV per Pd atom), fcc Au and rhombohedral Sb.", "Our list of phases has no other structure of this formula, so none was compared."], "structure": {"cell": {"a": 4.837, "c": 11.035}, "sites": [["Ba", "2g", 0, 0.5, 0.2414], ["Pd", "1a", 0, 0, 0], ["Au", "1b", 0.5, 0.5, 0], ["Au", "2g", 0, 0.5, 0.6333], ["Sb", "1c", 0.5, 0.5, 0.5], ["Sb", "1d", 0, 0, 0.5], ["Sb", "2g", 0, 0.5, 0.8785]], "relaxed_in": "r²SCAN+rVV10", "before_relaxation": {"source": "a calculated one from the Alexandria database", "space_group": "P-4m2", "cell": {"a": 4.898, "c": 11.217}, "sites": [["Ba", "2g", 0, 0.5, 0.241], ["Pd", "1a", 0, 0, 0], ["Au", "1b", 0.5, 0.5, 0], ["Au", "2g", 0, 0.5, 0.6351], ["Sb", "1c", 0.5, 0.5, 0.5], ["Sb", "1d", 0, 0, 0.5], ["Sb", "2g", 0, 0.5, 0.8795]]}}, "values": {"formation_energy_eV_per_atom": -0.704, "energy_above_hull_meV_per_atom": 39, "cohesive_energy_eV_per_atom": 3.86, "band_gap_eV": 0.0, "states_at_fermi_level_per_eV_per_atom": 0.4, "unenhanced_sommerfeld_coefficient_mJ_per_K2_per_mol_of_atoms": 0.95, "density_g_per_cm3": 9.39, "volume_Å3_per_atom": 25.81, "magnetic_order": "none", "formation_energy_with_spin_orbit_eV_per_atom": -0.708, "band_gap_with_spin_orbit_eV": 0.0, "states_at_fermi_level_with_spin_orbit_per_eV_per_atom": 0.39, "dimensions_of_bonding": 3, "is_polar": false, "nearest_neighbours_Å": {"Au–Sb": 2.71, "Pd–Sb": 2.77, "Ba–Pd": 3.6}, "neighbours": {"Ba": "2 Pd at 3.60 Å, 6 Au (2 at 3.60 and 4 at 3.69 Å) and 8 Sb (4 at 3.67 and 4 at 3.74 Å) [1 more Sb at 4.00 Å]", "Pd": "4 Sb at 2.77 Å, 4 Au at 3.42 Å and 4 Ba at 3.60 Å", "Au1": "4 Sb at 2.77 Å, 4 Pd at 3.42 Å and 4 Ba at 3.60 Å", "Au2": "5 Sb (1 at 2.71 and 4 at 2.83 Å) and 4 Ba at 3.69 Å", "Sb1 and Sb2": "4 Au at 2.83 Å, 4 Sb at 3.42 Å and 4 Ba at 3.74 Å [distorted cuboctahedron]", "Sb3": "3 Au (1 at 2.71 and 2 at 2.77 Å), 2 Pd at 2.77 Å and 4 Ba at 3.67 Å [1 more Ba at 4.00 Å]"}, "lowest_mixture_of_other_formulas": [{"formula": "BaAuSb", "space_group": "P6_3/mmc", "share_of_atoms": 0.6, "formation_energy_eV_per_atom": -1.061, "structure_is_from": "the Materials Project"}, {"formula": "PdSb2", "space_group": "Pa-3", "share_of_atoms": 0.3, "formation_energy_eV_per_atom": -0.353, "structure_is_from": "the Materials Project"}, {"formula": "Au", "share_of_atoms": 0.1}], "energy_above_that_mixture_meV_per_atom": 39}, "notes_on_the_results": {"notes": ["No lower state came from starting with parallel spins."], "on_the_method": {"known_error": "On compounds with a large volume per atom in our tests, it missed measured formation enthalpies by 0.06 eV per atom and volumes by 1.7% on average. Its competing phases and elements may have used any of our builds. Put on one zero, their energies agreed within 0.13 meV per atom in nine of ten, but about one magnetic run in fifty ended in another state."}}, "run_times": {"relaxation_and_ground_state": ["The learned potential PET-MAD, first guess at the structure, which DFT may not use (10 atoms): 11 s on 4 vCPUs (Intel Xeon).", "r²SCAN+rVV10 single point, 5 runs (10 atoms): from 14 s (128 k-points, light settings) to 39 s (384 k-points) on 4 vCPUs (Intel Xeon), summing to 1.9 min.", "r²SCAN+rVV10 relaxation (10 atoms, 144 k-points, 5 steps): 9 s on 16 vCPUs (AMD EPYC).", "r²SCAN+rVV10 single point with band energies (10 atoms, 192 k-points, bands at 101 k-points): 20 s on 16 vCPUs (Intel Xeon).", "r²SCAN+rVV10 single point with density of states (10 atoms, 72 k-points, 576-point k-mesh for the density of states): 23 s on 16 vCPUs (Intel Xeon).", "r²SCAN+rVV10+SOC single point with density of states (10 atoms, 72 k-points, 576-point k-mesh for the density of states): 62 s on 16 vCPUs (Intel Xeon).", "Together these used 39 vCPU-minutes."]}}